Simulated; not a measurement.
{"subject": "Segregation of Al in place of Si to the Σ11 (113)[1-10] symmetric tilt boundary of NiSi2 (fluorite)", "series": ["Guests in place of Si at the Σ11 (113)[1-10] symmetric tilt boundary of NiSi2 (fluorite), in which the guest changes", "Al in place of Si at the grain boundaries of NiSi2 (fluorite), in which the boundary changes"], "method": "Plane-wave PAW r²SCAN in our DFT code, at a cutoff of 480 eV, with no spin–orbit coupling, zero-point energy or entropy. The periodic cell has 126 sites and one guest for every 0.72 nm² of the boundary, 8.5 Å from its images. Its size is fixed, and its second boundary, whose atoms are held, is 11.7 Å away. The learned potential PET-MAD proposed forms at the boundary from 41 starts. r²SCAN relaxed 5 of those forms, mostly the likeliest to be lowest. The perfect crystal, in a cell of 96 sites, was searched likewise. Throughout, the perfect crystal included, the guest replaces one Si atom. It may prefer another sort of site, which isn't compared here. A guest beside a vacancy wasn't tried, and a large one may lie lower there. Relaxations ran to 0.015 eV/Å, looser than the program's default, on 5 k-points with a Gaussian smearing of 0.25 eV. Each energy is a single point on 35 k-points, at a smearing of 0.15 eV, with a search for lower electronic states, extrapolated to no smearing. In those the program solves a few k-points and interpolates to the rest, which isn't its default, and the search's trials take a coarser mesh. The other cells' meshes are about as dense. The other methods are such single points on r²SCAN's lowest structures, scaled to their own volume of NiSi2: PBEsol (360 eV, lengths × 1.0007) and RPBE (360 eV, lengths × 1.0174). Neighbours are an element's atoms up to 1.25 times as far as its nearest. A segregation energy is a form's energy less that of the guest's lowest form in the perfect crystal, so a negative one means that the boundary binds it. Whether the guest would dissolve or precipitate isn't tested.", "known_errors": "In our tests on 6 cases in conducting compounds, twice the area moved the lowest segregation energy by 0.03 eV on average (3% of the mean size, and at most 0.05 eV), and the change in the work of separation by 0.02 eV on average (2% of the mean size, and at most 0.03 eV). Harder searches on other potentials found a form over 0.05 eV lower, in the bulk or at the boundary, in 1 of 20 random cases, and on the faces in 1 of 20. The wider cells were of NiAl, RuAl and TiN, the searches were in those, ZrN and TaN, and neither had a silicide or an antisite. ", "lab_check": "Too few measurements could be compared to pass or fail our segregation energies in conducting compounds. Against the only one, a loosely measured free energy in NiAl, r²SCAN bound the guest too strongly, by 438% of the measured size.", "clean_boundary": {"method": "r²SCAN", "crystal": "fluorite", "sigma": 11, "disorientation_deg": 50.48, "energy_J_m2": 0.734, "excess_volume_A": 0.31, "work_of_separation_J_m2": 2.15, "roomiest_hole_radius_A": 2.31, "roomiest_hole_radius_in_the_bulk_A": 2.33, "repeat_in_coincidence_cells": 1, "found_by": "A search of 2,707 trials on interatomic potentials, ranked by the learned PET-MAD, varied the grains' slide, the boundary's number of atoms and its repeat, at the crystal's composition. r²SCAN relaxed the lowest candidates, and this is the lowest of those that ended soundly, or the simplest that ties with it."}, "in_the_perfect_crystal": [{"form": "in place of Si", "r²SCAN": {"site_without_the_guest": {"neighbours": "4 Ni at a mean 2.33 Å and 6 Si at a mean 2.69 Å", "Voronoi_volume_A3": 14.0}, "guest_to_neighbours_A": {"Ni": [2.39, 2.39, 2.39, 2.39], "Si": [2.68, 2.68, 2.68, 2.68, 2.68, 2.68]}, "guest_Voronoi_volume_A3": 14.3, "largest_move_of_the_host_A": 0.06, "guest_Bader_charge_e": 2.2}}], "at_the_boundary": [{"form": "in place of Si, on the plane", "such_places_per_nm2": 4.16, "r²SCAN": {"site_without_the_guest": {"neighbours": "3 Ni at a mean 2.38 Å and 4 Si at a mean 2.54 Å", "Voronoi_volume_A3": 14.8}, "guest_off_that_site_A": 0.32, "guest_to_neighbours_A": {"Ni": [2.46, 2.58, 2.58, 2.92, 2.92], "Si": [2.49, 2.58, 2.75, 2.75, 3.0, 3.0]}, "guest_Voronoi_volume_A3": 15.6, "largest_move_of_the_host_A": 0.3, "guest_Bader_charge_e": 2.04, "segregation_energy_eV": 0.13}}, {"form": "in place of Si, 2.1 Å from the plane (the tightest site)", "such_places_per_nm2": 8.31, "r²SCAN": {"site_without_the_guest": {"neighbours": "4 Ni at a mean 2.35 Å and 6 Si at a mean 2.70 Å", "Voronoi_volume_A3": 14.1}, "guest_to_neighbours_A": {"Ni": [2.4, 2.41, 2.42, 2.45], "Si": [2.56, 2.62, 2.69, 2.73, 2.73, 2.79]}, "guest_Voronoi_volume_A3": 14.5, "largest_move_of_the_host_A": 0.09, "guest_Bader_charge_e": 2.17, "segregation_energy_eV": 0.17}}, {"form": "in place of Si, 1.3 Å from the plane", "such_places_per_nm2": 8.31, "r²SCAN": {"site_without_the_guest": {"neighbours": "4 Ni at a mean 2.37 Å and 6 Si at a mean 2.77 Å", "Voronoi_volume_A3": 14.8}, "guest_to_neighbours_A": {"Ni": [2.4, 2.44, 2.46, 2.48], "Si": [2.62, 2.63, 2.65, 2.74, 2.75, 3.18]}, "guest_Voronoi_volume_A3": 15.3, "largest_move_of_the_host_A": 0.1, "guest_Bader_charge_e": 2.07, "segregation_energy_eV": 0.28}}, {"form": "in place of Si, 3.1 Å from the plane", "such_places_per_nm2": 8.31, "r²SCAN": {"site_without_the_guest": {"neighbours": "4 Ni at a mean 2.32 Å and 5 Si at a mean 2.70 Å", "Voronoi_volume_A3": 14.5}, "guest_to_neighbours_A": {"Ni": [2.32, 2.37, 2.43, 2.46], "Si": [2.63, 2.68, 2.69, 2.73, 2.79, 3.17, 3.29]}, "guest_Voronoi_volume_A3": 15.1, "largest_move_of_the_host_A": 0.13, "guest_Bader_charge_e": 2.1, "segregation_energy_eV": 0.5}}, {"form": "in place of Si, on the plane (the roomiest site)", "such_places_per_nm2": 4.16, "r²SCAN": {"site_without_the_guest": {"neighbours": "3 Ni at a mean 2.36 Å and 4 Si at a mean 2.48 Å", "Voronoi_volume_A3": 15.3}, "guest_to_neighbours_A": {"Ni": [2.37, 2.37, 2.54], "Si": [2.46, 2.53, 2.54, 2.54]}, "guest_Voronoi_volume_A3": 16.0, "largest_move_of_the_host_A": 0.1, "guest_Bader_charge_e": 2.03, "segregation_energy_eV": 0.66}}], "lowest_form": {"segregation_energy_eV": {"r²SCAN": 0.13, "PBEsol": 0.05, "RPBE": 0.04}, "agreement": "In r²SCAN the guest prefers the bulk. In PBEsol and RPBE the value is within 0.05 eV of zero. They span 0.09 eV, or 69% of the largest.", "second_code": "On the same structures and the relaxations' k-points, VASP's r²SCAN differs from our DFT code's by +0.075 eV, or 57.7% of the value."}, "cohesion": {"method": "The cell is parted at the weakest cut that was found for the clean boundary (others may be as weak) by 13 Å of vacuum, with a dipole correction, and relaxed. The change in the work of separation is the guest's energy on the faces less that in its lowest form at the boundary (Rice and Wang's measure), so a positive one strengthens it and a negative one embrittles it. This is ideal brittle parting, with no plasticity, and it matters only as far as the guest gathers there. r²SCAN relaxed 4 of the potential's forms on the faces.", "lab_check": "Too few measurements could be compared to pass or fail our changes to cohesion in conducting compounds. r²SCAN had the right sign for 0 of 2 guests that mechanical tests find to strengthen NiAl's boundaries, or for 2 of 2 with the guest left where the cut finds it. No other compound was checked.", "with_the_guest_in_its_lowest_form_on_or_just_under_either_face": {"form": "in place of Si, 2.4 Å beneath the outermost plane of a face that ends in Ni and Si", "r²SCAN": {"site_without_the_guest": {"neighbours": "4 Ni at a mean 2.31 Å and 6 Si at a mean 2.69 Å", "Voronoi_volume_A3": 13.9}, "guest_to_neighbours_A": {"Ni": [2.32, 2.37, 2.41, 2.41], "Si": [2.64, 2.69, 2.69, 2.7, 2.7, 2.71]}, "guest_Voronoi_volume_A3": 14.3, "largest_move_of_the_host_A": 0.11, "guest_Bader_charge_e": 2.17, "change_in_work_function_eV": 0.04, "segregation_energy_eV": 0.55}, "change_in_work_of_separation_eV_per_guest": {"r²SCAN": 0.42, "PBEsol": 0.41, "RPBE": 0.35}, "at_this_coverage": {"r²SCAN": {"J_m2": 0.09, "percent_of_the_clean_work": 4.3}}, "agreement": "The methods agree on the sign. In r²SCAN, PBEsol and RPBE it raises the work of separation of the boundary. They span 0.07 eV, or 17% of the largest."}, "with_the_guest_left_where_that_cut_finds_it": {"form": "in place of Si, 0.5 Å beneath the outermost plane of a face that ends in Ni and Si, though open to the vacuum", "r²SCAN": {"site_without_the_guest": {"neighbours": "3 Ni at a mean 2.43 Å and 5 Si at a mean 2.69 Å"}, "guest_to_neighbours_A": {"Ni": [2.49, 2.54, 2.54], "Si": [2.63, 2.63, 2.71, 2.72, 2.83]}, "largest_move_of_the_host_A": 0.13, "guest_Bader_charge_e": 1.77, "change_in_work_function_eV": 0.03, "segregation_energy_eV": 0.7}, "change_in_work_of_separation_eV_per_guest": {"r²SCAN": 0.57, "PBEsol": 0.52, "RPBE": 0.51}, "at_this_coverage": {"r²SCAN": {"J_m2": 0.13, "percent_of_the_clean_work": 5.9}}, "agreement": "The methods agree on the sign. In r²SCAN, PBEsol and RPBE it raises the work of this parting, which isn't the easiest. They span 0.06 eV, or 11% of the largest."}}, "structure": {"about": "The lowest form at the boundary, relaxed in r²SCAN, in Å, from the guest outwards. The boundary is normal to z.", "cell": [[5.713, -6.316, 0.0], [5.713, 6.316, 0.0], [0.0, 0.0, 23.364]], "atoms": "Al 0.00 0.00 0.00; Ni -0.14 -2.45 0.00; Si -1.78 1.74 0.00; Ni 1.56 0.54 1.98; Ni 1.56 0.54 -1.98; Si 2.09 1.52 0.00; Si 1.69 -1.71 1.33; Si 1.69 -1.71 -1.33; Ni -2.16 0.53 1.89; Ni -2.15 0.53 -1.90; Si -2.04 -1.76 -1.31; Si -2.04 -1.76 1.31; Si -0.29 1.07 3.09; Si -0.29 1.07 -3.09; Si -3.57 0.03 -0.01; Si 1.65 2.86 2.09; Si 1.65 2.87 -2.09; Si 4.02 0.06 0.00; Si -0.24 -3.48 -2.11; Si -0.24 -3.48 2.11; Si -2.16 2.91 2.11; Si -2.16 2.92 -2.11; Si 1.63 -0.65 3.87; Si 1.63 -0.65 -3.88; Ni 3.62 -2.26 0.00; Ni 1.77 4.00 0.00; Si -2.17 -0.63 3.85; Si -2.16 -0.63 -3.85; Ni 1.65 -2.92 3.35; Ni 1.65 -2.92 -3.35; Si -0.17 4.57 1.33; Si -0.17 4.57 -1.33; Si 3.51 1.06 3.06; Si 3.51 1.06 -3.06; Ni -0.27 3.41 3.36; Ni -0.26 3.41 -3.36; Si 0.28 -4.80 0.00; Ni -2.17 -2.90 3.34; Ni -2.16 -2.90 -3.34; Si -0.26 -2.36 4.57; Si -0.26 -2.36 -4.57; Ni -0.28 -0.11 5.15; Ni -0.28 -0.11 -5.15; Si -4.08 1.04 3.04; Si -4.08 1.04 -3.04; Si -0.26 2.20 5.36; Si -0.26 2.21 -5.36; Ni -0.32 -5.81 -1.95; Ni -0.32 -5.81 1.95; Ni 3.53 -0.10 5.15; Ni 3.53 -0.10 -5.15; Si 3.54 -2.35 4.58; Si 3.54 -2.35 -4.59; Si 1.64 3.96 4.56; Si 1.64 3.96 -4.57; Ni -4.08 -0.11 5.13; Ni -4.07 -0.10 -5.13; Si 1.63 0.47 6.33; Si 1.63 0.46 -6.33; Si -2.18 0.46 6.33; Si -2.18 0.46 -6.34; Si 3.55 2.21 5.35; Si 3.55 2.21 -5.35; Si -0.27 5.67 3.88; Si -0.27 5.67 -3.88; Si 1.65 -4.12 5.35; Si 1.65 -4.12 -5.36; Si -0.28 -1.29 7.12; Si -0.28 -1.29 -7.12; Ni 1.65 2.78 6.54; Ni 1.65 2.78 -6.54; Ni -2.16 2.77 6.54; Ni -2.16 2.77 -6.55; Ni -0.26 -3.54 6.54; Ni -0.26 -3.54 -6.54; Si 3.53 -1.29 7.11; Si 3.53 -1.29 -7.12; Si -4.08 -1.29 7.11; Si -4.08 -1.29 -7.11; Si -0.26 3.31 7.82; Si -0.26 3.31 -7.82; Ni 1.62 -0.74 8.33; Ni 1.62 -0.74 -8.34; Si 1.64 -3.01 7.82; Si 1.64 -3.01 -7.82; Si -0.27 -5.85 6.32; Si -0.27 -5.85 -6.33; Ni -2.19 -0.74 8.33; Ni -2.19 -0.74 -8.34; Si -2.17 -3.01 7.82; Si -2.17 -3.01 -7.82; Si 1.67 1.61 8.62; Si 1.67 1.61 -8.62; Si -2.14 1.61 8.62; Si -2.14 1.61 -8.63; Si -0.30 -0.20 9.59; Si -0.30 -0.20 -9.60; Si -0.23 -4.71 8.62; Si -0.23 -4.70 -8.62; Ni -0.20 2.13 9.74; Ni -0.20 2.13 -9.74; Ni -0.28 5.58 8.33; Ni -0.28 5.58 -8.33; Si 3.51 -0.20 9.59; Si 3.51 -0.20 -9.59; Si -4.11 -0.20 9.59; Si -4.11 -0.20 -9.60; Ni 3.60 2.13 9.74; Ni 3.60 2.13 -9.74; Si 1.51 -1.92 10.35; Si 1.51 -1.92 -10.35; Ni 1.70 -4.18 9.74; Ni 1.70 -4.18 -9.74; Si -2.30 -1.92 10.35; Si -2.30 -1.92 -10.35; Si -0.40 4.40 10.35; Si -0.40 4.40 -10.35; Ni -0.42 -1.33 11.68; Si -0.87 1.12 11.68; Si 1.07 2.62 11.68; Si 2.94 1.12 11.68; Ni 3.39 -1.33 11.68; Si -0.84 -3.69 11.68; Si -2.74 2.62 11.68; Ni -4.23 -1.33 11.68; Si -4.68 1.12 11.68"}, "run_times": ["relaxations with the learned potential PET-MAD, which propose the guest's sites, 3 runs (96 to 126 atoms): 80 to 271 s each on 16 vCPUs (AMD EPYC).", "r²SCAN relaxation in our DFT code, 15 runs (96 to 126 atoms): 52 to 708 s each on 8 vCPUs (AMD EPYC, Intel Xeon).", "r²SCAN single point, with a search for lower electronic states, in our DFT code, 2 runs (96 atoms): 416 to 661 s each on 8 vCPUs (AMD EPYC).", "PBEsol stresses of the perfect crystal, for its lattice, in our DFT code (3 atoms): 6 s on 16 vCPUs (AMD EPYC).", "PBEsol single point, with a search for lower electronic states, in our DFT code, 4 runs (96 to 126 atoms): 155 to 628 s each on 8 vCPUs (AMD EPYC, Intel Xeon).", "RPBE stresses of the perfect crystal, for its lattice, in our DFT code (3 atoms): 6 s on 16 vCPUs (AMD EPYC).", "RPBE single point, with a search for lower electronic states, in our DFT code, 4 runs (96 to 126 atoms): 210 to 356 s each on 8 vCPUs (AMD EPYC, Intel Xeon).", "r²SCAN single point, with a search for lower electronic states, in our DFT code (126 atoms): 53 s on one H200.", "r²SCAN single point, with a search for lower electronic states, in our DFT code, 5 runs (126 atoms): 445 to 1,118 s each on 16 vCPUs (Intel Xeon).", "r²SCAN single point, with a search for lower electronic states, in our DFT code, 4 runs (126 atoms): 47 to 53 s each on one H100.", "PBEsol single point, with a search for lower electronic states, in our DFT code, 3 runs (126 atoms): 21 to 26 s each on one H100.", "RPBE single point, with a search for lower electronic states, in our DFT code, 3 runs (126 atoms): 20 to 24 s each on one H100."]}